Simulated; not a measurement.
{"formula": "Fe2CoGa", "space_group": "F-43m", "property": "relaxed structure and ground state", "method": {"name": "PBEsol", "program": "dft", "in_general": "The crystal is relaxed with density functional theory in a plane-wave PAW code, using PBEsol, a GGA functional, with spin. DFT starts from a learned potential's guess (PET-MAD or PET-OMat) where that lies near the starting structure, and from the starting structure too where the guess goes far. A few collinear magnetic orders are tried wherever a moment survives, and the relaxation keeps the starting symmetry unless such an order lowers it. All this is at 0 K, for perfectly ordered crystals, without zero-point energy, spin–orbit coupling, a Hubbard U or long-range dispersion forces."}, "values": {"volume_Å3_per_atom": 11.19, "density_g_per_cm3": 8.91, "formation_energy_eV_per_atom": -0.153, "band_gap_eV": 0.0, "magnetic_order": "ferromagnetic", "net_spin_moment_μB_per_formula_unit": 4.97, "largest_atomic_spin_moment_μB": 2.53}, "structure": {"cell": {"a": 5.637}, "sites": [["Fe", "4a", 0, 0, 0], ["Fe", "4c", 0.25, 0.25, 0.25], ["Co", "4b", 0.5, 0.5, 0.5], ["Ga", "4d", 0.75, 0.75, 0.75]], "relaxed_in": "PBEsol", "starting_structure": "a calculated one from the Materials Project", "before_relaxation": {"space_group": "F-43m", "cell": {"a": 5.711}, "sites": [["Fe", "4a", 0, 0, 0], ["Fe", "4c", 0.25, 0.25, 0.25], ["Co", "4b", 0.5, 0.5, 0.5], ["Ga", "4d", 0.75, 0.75, 0.75]]}}, "notes_on_the_results": {"notes": ["Relaxed Fe₂CoGa: space group F-43m, 4 atoms in the primitive cell, 11.19 Å³ per atom, 8.91 g/cm³", "Neighbours: Fe1 has 4 Fe at 2.44 Å, 4 Ga at 2.44 Å and 6 Co at 2.82 Å. Fe2 has 4 Fe at 2.44 Å, 4 Co at 2.44 Å and 6 Ga at 2.82 Å. Co has 10 Fe (4 at 2.44 and 6 at 2.82 Å) and 4 Ga at 2.44 Å. Ga has 10 Fe (4 at 2.44 and 6 at 2.82 Å) and 4 Co at 2.44 Å. The shortest Co–Co distance is 3.99 Å and Ga–Ga 3.99 Å.", "Formation energy: −0.153 eV per atom, from hcp Fe (space group P6_3/mmc, antiferromagnetic in PBEsol, unlike the real metal; PBEsol puts this form 37 meV per atom lower than bcc Fe), ferromagnetic hcp Co (space group P6_3/mmc) and α-Ga (space group Cmce).", "Magnetism: ferromagnetic, with a net moment of 4.97 μB per formula unit (μ₀M = 1.293 T). The moments within atomic spheres, whose radii are about 0.4 of each atom's shortest bond and so grow with it, are Fe1 1.55, Fe2 2.53, Co 1.05, Ga −0.05 μB.", "This is the lowest state found from 17 collinear starts. On the structure relaxed from parallel spins, rougher runs with fewer k-points give the states these energies in meV per Fe or Co atom, by the share of pairs that are opposed: parallel, 0; 1/4 of Fe1–Fe2 at 2.44 Å and 1/3 of Co–Fe1 at 2.82 Å (0.8 μB on Co), +76; 1/4 of Fe1–Fe2 at 2.44 Å and half of Co–Fe1 at 2.82 Å (0.8 μB on Co), +82. With each relaxed and with the full k-points, the best other state of short period lies 82 meV per Fe or Co atom higher. An order that turns over less often, as with two layers up and two down, or unevenly, as with one spin in four, lies closer to parallel spins, at +76 meV per Fe or Co atom in the rougher runs, but isn't counted as the best other state. The list leaves out further states, from +116 up.", "Band gap (PBEsol): none, so it is a metal. The density of states at the Fermi level, averaged over about 0.1 eV, is 0.76 per eV per atom. Its spin polarisation is 45%, in favour of the minority spin."]}, "run_times": {"this_calculation": ["The learned potential PET-OMat, first guess at the structure, which DFT may not use (4 atoms): 11 s on 4 vCPUs (AMD EPYC).", "PBEsol single point, 11 runs: from 5 s (4 atoms, 9×9×9 k-mesh, light settings) to 24 s (8 atoms, 1,323 k-points, spin-polarised) on 4 vCPUs, summing to 1.8 min.", "PBEsol relaxation, 2 runs (4 atoms, spin-polarised, 5 steps): 13 s (9×9×9 k-mesh) and 24 s (17×17×17 k-mesh) on 4 vCPUs.", "PBEsol relaxation (8 atoms, 500 k-points, spin-polarised, 6 steps): 9 s on 16 vCPUs (AMD EPYC).", "PBEsol single point, 9 runs (spin-polarised, light settings): from 5 s (4 atoms, 9×9×9 k-mesh) to 5.6 min (8 atoms, 512 k-points) on 4 vCPUs, summing to 13 min.", "PBEsol single point (16 atoms, 256 k-points, spin-polarised, light settings): 43 s on 16 vCPUs (AMD EPYC).", "PBEsol single point with band energies (4 atoms, 17×17×17 k-mesh, bands at 177 k-points, spin-polarised): 22 s on 4 vCPUs (Intel Xeon).", "Together these used 77 vCPU-minutes."]}}